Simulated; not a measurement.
{"formula": "Sc2RhAl3", "space_group": "P6_3/mmc", "property": "magnetic ordering temperature, exchange couplings and magnons", "method": {"name": "r²SCAN linear response, with a classical Monte Carlo", "program": "The DFT code and UppASD 6.0.2"}, "notes": ["The spins are turned slightly, with all the electrons free to relax, and the energy is mapped on E = −Σ J e·e over pairs of unit vectors, so a positive J favours parallel spins.", "The Curie–Weiss temperature is much rougher than an ordering temperature, and can have the wrong sign where couplings compete.", "A coupling's neighbours are the number of such pairs that an atom of its first site has, on average."], "caution": "Some of these results are doubtful; see the notes after them.", "structure": {"cell": {"a": 5.311, "c": 8.417}, "sites": [["Sc", "4f", "1/3", "2/3", 0.0571], ["Rh", "2a", 0, 0, 0], ["Al", "6h", 0.8338, 0.6676, 0.25]], "relaxed_in": "r²SCAN", "starting_structure": "a calculated one from the Open Quantum Materials Database"}, "values": {"curie_temperature_K": 31, "mean_field_temperature_K": 47, "curie_weiss_temperature_K": 47, "model_keeps_the_order": true, "magnon_bandwidth_meV": 245, "mean_spins_with_what_they_induce_μB": {"Sc": 0.16}, "chief_couplings": [{"pair": "Sc–Sc", "distance_Å": 3.21, "neighbours": 3, "J_meV": 0.62}, {"pair": "Sc–Sc", "distance_Å": 3.25, "neighbours": 1, "J_meV": 6.3}, {"pair": "Sc–Sc", "distance_Å": 5.17, "neighbours": 1, "J_meV": -0.59}, {"pair": "Sc–Sc", "distance_Å": 5.21, "neighbours": 6, "J_meV": -0.14}, {"pair": "Sc–Sc", "distance_Å": 6.21, "neighbours": 3, "J_meV": 0.61}, {"pair": "Sc–Sc", "distance_Å": 6.22, "neighbours": 6, "J_meV": -0.18}, {"pair": "Sc–Sc", "distance_Å": 7.44, "neighbours": 6, "J_meV": 0.28}]}, "ground_state": {"method": "r²SCAN", "program": "dft", "energy_above_hull_meV_per_atom": 0, "magnetic_order": "ferromagnetic"}, "notes_on_the_results": {"notes": ["No d or f shell in it has a moment of over 0.25 μB, so the model takes the atoms with the largest moments for its spins. Such moments needn't act as rigid spins, so its temperatures may be far off.", "In this calculation it is a metal.", "All of one atom's couplings add up to: Sc +12.2 meV. The model fades them out between 12 and 24 Å, and each sum is of the faded ones, though the chief couplings are given whole.", "In the model this order is stable against every small turn, so no spiral, canting or other order lies lower.", "Moments this small change their size as they turn, which the model leaves out, so the temperatures may be wrong by a factor of two or more.", "The magnons are from linear spin-wave theory without anisotropy, and the stiffness D of ħω = Dq² is 555 meV Å², the geometric mean of three principal values that run from 380 to 1200. That is an exchange stiffness A of 0.71 pJ/m. But the long waves depend too much on distant couplings for that to be given as a value. The higher magnons would be broadened by the electrons' spin flips. The model holds these small moments at a fixed size, so its magnons may be far off.", "The response is on a k-mesh of 600 points, with a smearing of 0.1 eV.", "A metal's distant couplings converge slowly. In our test on 142 metals of up to 16 atoms, by the force theorem, a k-mesh 1.5 times as fine, with the couplings faded out by 36 Å, changed the mean-field temperature by a median 1%. It changed those stiffnesses and magnon speeds that we would give as values by a median 3%, and one in ten by over 14%, and it reversed the order's stability against small turns in 9 of the metals.", "The remaining notes are on the crystal's structure and ground state.", "DFT often gives a metal weak moments that the real one lacks, so this one's may not be real."]}, "run_times": {"this_property": ["r²SCAN single point (12 atoms, 100 k-points, spin-polarised, light settings): 10 s on 4 vCPUs (AMD EPYC).", "r²SCAN single point with exchange couplings (12 atoms, 600 k-points, spin-polarised): 15 min on 8 vCPUs (Intel Xeon).", "UppASD, classical Heisenberg Monte Carlo temperature scan with the model's ground state and spin waves (4 spins and 2,234 couplings per cell, supercells of some thousands of spins): 7.7 min on 2 vCPUs (AMD EPYC).", "Together these used 2.2 vCPU-hours."]}}